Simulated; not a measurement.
{"formula": "MoNiAsO", "space_group": "Pmmn", "property": "orbital make-up of the electronic states", "method": {"name": "r²SCAN, with Löwdin's projections of the states", "program": "our DFT code", "known_error": "In our tests on 61 crystals, our DFT code and VASP agreed within 0.05 eV on a centre and 1 point on a share nine times in ten, but another choice of orbitals often changes a share by 10 to 60% of itself, and typically moves a centre by 0.1 eV, or by 0.3 for an early metal's d and 0.7 for a metal's p."}, "notes": ["Our DFT code projects the states on free atoms' orbitals, made orthogonal by Löwdin's method, and our own script averages over energy, so counts and shares are approximate.", "A shell's centre is the mean energy of the middle 80% of its filled states, over all its element's atoms, and its marks are the means around their 10% and 90% points. Its count includes its share of the bonds, so a formally empty shell has one too.", "What a shell has below the lowest energy that is counted, as in the 2s bands of N, O and F, is left out, so its count can be short.", "Energies are from the Fermi level, and states are counted down to −12 eV, or −17 for As 4s. A shell may have gaps between its marks, so its centre is a mean and needn't be a level. Weight in a distant band can pull a mark far out, and the centre too.", "Densities of states are of both spins, and are converged to about 5%, except beside narrow peaks and in dips. Those at the Fermi level are averaged over about 0.1 eV, so beside a steep edge they take in its tail.", "The rest of the states lies in shells that aren't named, such as most elements' outer s, or in no orbital, as between the atoms. Most metals' empty p shells aren't projected on, so their neighbours' counts and shares take in part of that weight."], "values": {"filled_shells": {"Mo 4d": {"electrons_per_atom": 4.5, "centre_eV": -3.28, "lower_mark_eV": -7.6, "upper_mark_eV": -0.5}, "Ni 3d": {"electrons_per_atom": 8.9, "centre_eV": -2.03, "lower_mark_eV": -4.1, "upper_mark_eV": -0.8}, "As 4s": {"electrons_per_atom": 1.6, "centre_eV": -12.52, "lower_mark_eV": -13.7, "upper_mark_eV": -7.9}, "As 4p": {"electrons_per_atom": 3.5, "centre_eV": -4.86, "lower_mark_eV": -7.3, "upper_mark_eV": -1.7}, "O 2p": {"electrons_per_atom": 4.7, "centre_eV": -5.91, "lower_mark_eV": -8.1, "upper_mark_eV": -3.0}}, "states_at_the_fermi_level_per_eV_per_atom": 0.4, "mean_states_per_eV_per_atom_in_ranges_from_the_fermi_level": {"−1.5 to 0 eV": 0.93, "−0.3 to 0 eV": 0.5, "0 to 0.3 eV": 0.36, "0 to 1.5 eV": 0.54}, "shares_at_the_fermi_level_percent": {"Mo 4d": 49, "Ni 3d": 28, "As 4p": 11, "O 2p": 5, "As 4s": 3, "the rest": 5}, "states_at_the_fermi_level_per_eV_per_atom_of_its_element": {"Mo 4d": 0.79, "Ni 3d": 0.45, "As 4s": 0.042, "As 4p": 0.17, "O 2p": 0.077}}, "structure": {"origin_choice": 2, "cell": {"a": 3.041, "b": 3.663, "c": 8.636}, "sites": [["Mo", "2a", 0.25, 0.25, 0.1505], ["Ni", "2b", 0.25, 0.75, 0.5517], ["As", "2a", 0.25, 0.25, 0.6993], ["O", "2b", 0.25, 0.75, 0.0151]], "relaxed_in": "r²SCAN", "starting_structure": "a calculated one from the Open Quantum Materials Database"}, "ground_state": {"method": "r²SCAN", "program": "our DFT code", "energy_above_hull_meV_per_atom": 371, "magnetic_order": "none"}, "notes_on_the_results": {"notes": ["Within 1.5 eV of the Fermi level the density of states, per eV and atom and averaged over about 0.1 eV, is highest (1.49) at −1.25 eV. It stays above half of that from −2.23 to −0.73 eV, which reaches beyond those 1.5 eV. Within 1.5 eV of the Fermi level it is lowest (0.35) at +0.15 eV.", "The remaining notes are on the crystal's structure and ground state.", "The crystal's relaxation began in space group P4/nmm with 8 atoms in the primitive cell, and didn't keep that symmetry."]}, "run_times": {"this_property": ["Our DFT code, r²SCAN single point with density of states (8 atoms, 480 k-points, 3,168-point k-mesh for the density of states): 2.9 min on 4 vCPUs (Intel Xeon)."]}}